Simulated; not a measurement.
{"formula": "Ca3Au4Ge2", "space_group": "C2/m", "property": "plasma frequency and Fermi velocity", "method": {"name": "r²SCAN", "program": "The DFT code and BoltzTraP2 26.3.1", "known_error": "In our tests on 28 metals, its plasma frequencies missed the measured ones by 13% in the median and were mostly too high, most of all in the magnets Fe and FeSn, at 1.7 and 2.6 times the measured."}, "notes": ["BoltzTraP2 interpolated the bands from 852 irreducible k-points. The sums over the Fermi surface are at 300 K, without spin–orbit coupling. The plasma frequency is Drude's, unscreened. All electrons are taken to have one mean free path λ, which isn't calculated. Correlations that make electrons heavier are left out."], "structure": {"cell": {"a": 10.68, "b": 4.54, "c": 8.784, "beta": 112.94}, "sites": [["Ca", "2a", 0, 0, 0], ["Ca", "4i", 0.3562, 0, 0.3142], ["Au", "4i", 0.0917, 0, 0.4127], ["Au", "4i", 0.2822, 0, 0.9316], ["Ge", "4i", 0.3499, 0, 0.6812]], "relaxed_in": "r²SCAN", "starting_structure": "a calculated one from the Alexandria database"}, "values": {"plasma_frequency_eV": 3.86, "rms_fermi_velocity_1e5_m_per_s": 5.37, "resistivity_times_mean_free_path_1e-16_ohm_m2": 18.9, "lowest_plasma_frequency_eV": 2.75, "highest_plasma_frequency_eV": 4.93, "resistivity_times_mean_free_path_along_best_axis_1e-16_ohm_m2": 11.8, "resistivity_times_mean_free_path_along_worst_axis_1e-16_ohm_m2": 32.6}, "ground_state": {"method": "r²SCAN", "program": "dft", "energy_above_hull_meV_per_atom": 40, "magnetic_order": "none"}, "notes_on_the_results": {"notes": ["The plasma frequency is 4.93 eV along b, 3.59 at 16° from c and 2.75 at 16° from the normal to the bc plane, with a root mean square of 3.86. On their own k-mesh, these sums have 0.43 states per eV and atom at the Fermi level.", "The resistivity times λ is 11.8 × 10⁻¹⁶ Ω m² along b, 23.0 at 16° from [10−1] and 32.6 at 4° from [101], with a harmonic mean of 18.9."]}, "run_times": {"this_property": ["r²SCAN single point with band energies, 5 runs (9 atoms, 240 k-points): from 13 s (bands at 116 k-points) to 26 s (bands at 320 k-points) on 16 vCPUs (AMD EPYC), summing to 1.8 min.", "BoltzTraP2, band interpolation and Boltzmann transport, 3 runs (9 atoms, 4 bands): from 5 s (116 irreducible k-points) to 7 s (852 irreducible k-points) on 4 vCPUs (AMD EPYC), summing to 18 s.", "Together these used 29 vCPU-minutes."]}}